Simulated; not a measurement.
{"formula": "RbTaOI4", "space_group": "C2", "property": "relaxed structure and formation energy", "method": {"name": "r²SCAN+rVV10", "program": "our DFT code", "known_error": "On layered crystals in our tests, it missed measured formation enthalpies by 0.08 eV per atom and volumes by 1.9% on average. Its competing phases and elements may have used any of our builds. Put on one zero, their energies agreed within 0.13 meV per atom in nine of ten, but about one magnetic run in fifty ended in another state."}, "notes": ["A learned potential took the relaxation's first steps, and DFT finished it. No distortion of lower symmetry was looked for, except any that an order of spins or orbitals brings, so the crystal may be unstable against one.", "The values with spin–orbit coupling rest on a further run, with no atom moved. All the others leave it out. In our tests on six compounds, our DFT code and VASP differed by 0.01 eV per atom on average in the coupling's effect on the formation energy.", "The hull is built from a list of measured and predicted phases of these elements, in the same method. Most of those were relaxed by a learned potential and then loosely by DFT, which in a few left the potential's cell as it was.", "In our tests the cohesive energies of 22 transition metals missed by 0.4 eV per atom on average, and a compound carries its elements' errors in proportion.", "A label such as I1 counts that element's sites, in the structure's order.", "The formation energy is relative to bcc Rb, bcc Ta, O₂ molecules and solid I₂.", "Our list of phases has no other structure of this formula, so none was compared.", "The gap of a halide in r²SCAN+rVV10 is typically 25 to 35% too narrow, by our tests."], "structure": {"cell": {"a": 14.554, "b": 3.985, "c": 8.453, "beta": 107.3}, "sites": [["Rb", "2a", 0, 0, 0], ["Ta", "2b", 0, 0.4523, 0.5], ["O", "2b", 0, 0.9953, 0.5], ["I", "4c", 0.1405, 0.5023, 0.3414], ["I", "4c", 0.1455, 0.5005, 0.8007]], "relaxed_in": "r²SCAN+rVV10", "before_relaxation": {"source": "a calculated one from the Alexandria database", "space_group": "C2", "cell": {"a": 15.935, "b": 4.061, "c": 8.714, "beta": 106.19}, "sites": [["Rb", "2a", 0, 0, 0], ["Ta", "2b", 0, 0.4474, 0.5], ["O", "2b", 0, 0.9972, 0.5], ["I", "4c", 0.1297, 0.5022, 0.3426], ["I", "4c", 0.1313, 0.5014, 0.7894]]}}, "values": {"formation_energy_eV_per_atom": -1.374, "energy_above_hull_meV_per_atom": 25, "cohesive_energy_eV_per_atom": 3.92, "band_gap_eV": 1.19, "gap_is_direct": false, "least_direct_gap_eV": 1.22, "density_g_per_cm3": 5.6, "volume_Å3_per_atom": 33.44, "magnetic_order": "none", "formation_energy_with_spin_orbit_eV_per_atom": -1.363, "band_gap_with_spin_orbit_eV": 1.11, "least_direct_gap_with_spin_orbit_eV": 1.11, "dimensions_of_bonding": 2, "is_polar": true, "nearest_neighbours_Å": {"Ta–O": 1.82, "Ta–I": 2.77, "Rb–I": 3.6}, "neighbours": {"Rb": "8 I (2 at 3.60, 2 at 3.61 and 4 at 3.66 Å) [RbI₈ cube]", "Ta": "2 O at 1.82 and 2.16 Å (180° apart) and 4 I (2 at 2.77 and 2 at 2.79 Å) [TaO₂I₄ octahedron, uneven bonds, angles 86 to 94°]", "O": "2 Ta at 1.82 and 2.16 Å (180° apart)", "I1": "1 Ta at 2.77 Å and 2 Rb at 3.60 and 3.61 Å", "I2": "1 Ta at 2.79 Å and 2 Rb at 3.66 Å"}, "shortest_distances_of_other_pairs_Å": {"Rb–Rb": 3.99, "Ta–Ta": 3.99}, "lowest_mixture_of_other_formulas": [{"formula": "RbTaI6", "space_group": "C2/c", "share_of_atoms": 0.571, "formation_energy_eV_per_atom": -0.835, "structure_is_by_analogy": true}, {"formula": "TaO2I", "space_group": "Cmcm", "share_of_atoms": 0.286, "formation_energy_eV_per_atom": -2.373, "structure_is_by_analogy": true}, {"formula": "RbI", "space_group": "Fm-3m", "share_of_atoms": 0.143, "formation_energy_eV_per_atom": -1.71, "structure_is_from": "the Materials Project"}], "energy_above_that_mixture_meV_per_atom": 25}, "notes_on_the_results": {"notes": ["Through its 2 O and 4 I, Ta shares corners with 2 Ta (Ta–O–Ta 180°). That count leaves out Rb.", "The strongest bonds, judged by their lengths, form layers, and the shortest contact between those is I–I at 4.03 Å.", "No moments survive from a start with parallel spins.", "The band gap is indirect, from the zone-boundary point k = (1, 0, −0.5) to Γ. The least direct gap lies at Γ. Here k is in the reciprocal axes of the conventional cell."]}, "run_times": {"relaxation_and_ground_state": ["The learned potential PET-MAD, first guess at the structure, which DFT may not use (7 atoms): 13 s on 4 vCPUs (Intel Xeon).", "Our DFT code, r²SCAN+rVV10 single point, 2 runs (7 atoms): 11 s (30 k-points) and 33 s (36 k-points, spin-polarised) on 4 vCPUs (Intel Xeon).", "Our DFT code, r²SCAN+rVV10 relaxation (7 atoms, 36 k-points, 7 steps): 38 s on 4 vCPUs (Intel Xeon).", "Our DFT code, r²SCAN+rVV10 relaxation (7 atoms, 200 k-points, 4 steps): 16 s on 16 vCPUs (Intel Xeon).", "Our DFT code, r²SCAN+rVV10 single point with band energies (7 atoms, 36 k-points, bands at 98 k-points): 10 s on 16 vCPUs (Intel Xeon).", "Our DFT code, r²SCAN+rVV10 single point with band energies (7 atoms, 36 k-points, bands at 37 k-points): 15 s on 4 vCPUs (Intel Xeon).", "Our DFT code, r²SCAN+rVV10+SOC single point with band energies (7 atoms, 30 k-points, bands at 11 k-points): 5 s on 16 vCPUs (AMD EPYC).", "Together these used 16 vCPU-minutes."]}}